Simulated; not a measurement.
{"formula": "W2Ir2PtB5", "space_group": "Imm2", "property": "Bader charges", "method": {"name": "r²SCAN, with Bader's analysis of the density", "program": "our DFT code", "known_error": "In our tests on over 100 crystals, our DFT code's and VASP's mean charges of an element differed by 0.01 e in the median, and by about 0.3 e at most, in perchlorates, where our DFT code's match a calculation with all the electrons."}, "notes": ["Sites are numbered by element in the order of the structure's list, and are given only where an element's atoms differ by 0.05 e or more.", "A Bader charge is not an oxidation state: in a salt it's usually smaller, and in an alloy it also counts how the atoms share the space.", "Our own script averages the atoms' charges, and gives any maximum of the density on a bond between two like atoms of a non-metal or metalloid to those atoms.", "Electrons between the atoms, as in an electride, count as an atom's unless the density has a maximum there.", "The values leave out spin–orbit coupling."], "values": {"mean_charges_e": {"W": 1.23, "Ir": -0.45, "Pt": -0.7, "B": -0.17}, "charges_of_unlike_sites_e": {"B1": 0.28, "B2": -0.28, "B3": -0.29}, "mean_basin_volumes_Å3": {"W": 12.1, "Ir": 16.2, "Pt": 17.0, "B": 6.8}}, "structure": {"cell": {"a": 2.89, "b": 15.791, "c": 4.719}, "sites": [["W", "4d", 0, 0.3468, 0], ["Ir", "4d", 0, 0.0954, 0.0019], ["Pt", "2a", 0, 0, 0.4973], ["B", "2b", 0, 0.5, 0.6376], ["B", "4d", 0, 0.2215, 0.2012], ["B", "4d", 0, 0.2209, 0.8001]], "relaxed_in": "r²SCAN", "starting_structure": "a calculated one, made by putting other elements into a structure from the Materials Project or the Crystallography Open Database and relaxing it with the learned potential PET-OMat"}, "ground_state": {"method": "r²SCAN", "program": "our DFT code", "energy_above_hull_meV_per_atom": 17, "magnetic_order": "none"}, "run_times": {"this_property": ["Our DFT code, r²SCAN single point with Bader charges (10 atoms, 972 k-points): 57 s on 4 vCPUs (AMD EPYC)."]}}